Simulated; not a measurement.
{"formula": "Tl2BiNpO6", "space_group": "Fm-3m", "property": "refractive index and optical absorption", "method": {"name": "r²SCAN with spin–orbit coupling, by independent particles, with the shift that would give HSE06's gap without the coupling, and without excitons, local fields or phonons", "program": "dft", "known_error": "In our tests it missed 15 measured gaps of compounds of Tl, Pb or Bi by 0.4 eV on average, mostly too low, and eight refractive indices were 4% too high."}, "notes": ["Each transition is smeared by 0.1 eV, which limits how well an onset is placed.", "The remaining notes are on the crystal's structure and ground state.", "Where empty 5f levels set the gap, that in r²SCAN can be far narrower than a hybrid functional's, and we haven't tested it against measurement.", "With spin–orbit coupling a gap in r²SCAN is usually too narrow, so it needn't be nearer the real one than the gap without."], "caution": "Some of these results are doubtful; see the notes after them.", "values": {"refractive_index_at_long_wavelengths": 2.65, "electronic_permittivity": 7.05, "refractive_index_at_589_nm": 2.41, "abbe_number": null, "onset_of_direct_absorption_at_1_per_μm_eV": 1.85, "onset_above_band_gap_eV": 0.07, "onset_of_direct_absorption_at_10_per_μm_eV": 1.91, "direct_absorption_at_589_nm_per_μm": 8.1, "efficiency_of_an_ideal_solar_cell_0.5_μm_thick_by_direct_absorption_percent": 23.8}, "structure": {"cell": {"a": 8.721}, "sites": [["Tl", "8c", 0.25, 0.25, 0.25], ["Bi", "4a", 0, 0, 0], ["Np", "4b", 0.5, 0.5, 0.5], ["O", "24e", 0.2681, 0, 0]], "relaxed_in": "r²SCAN", "starting_structure": "a calculated one from the Alexandria database"}, "ground_state": {"method": "r²SCAN", "program": "dft", "energy_above_hull_meV_per_atom": 92, "magnetic_order": "none"}, "notes_on_the_results": {"notes": ["Every transition is moved up by 1.41 eV, which without the coupling would make the least direct gap 1.96 eV, as in HSE06. The coupling narrows r²SCAN's least direct gap by 0.12 eV, to 0.44 eV, which the shift makes 1.85 eV. It narrows r²SCAN's band gap by 0.15 eV, and the same change turns the 1.93 eV in HSE06 into 1.78 eV.", "The absorption at 589 nm is rough: near that height above the edge, a sum on this k-mesh without the coupling is up to 100% off the converged absorption. The absorption that is given below without the coupling is the converged one.", "Up to 9 eV, the mean ε₂, smoothed by 0.1 eV, has peaks of 3.1 at 2.0 eV, 3.6 at 2.8 eV, 9.3 at 4.3 eV and 8.3 at 6.9 eV.", "Light of 589 nm lies above the direct gap, so the index there is the real part of a complex one, which we haven't tested and which can change fast with the wavelength. The index doesn't rise from 656 nm to 486, where it is 3.27 and 3.10, so it has no Abbe number.", "Sunlight (AM1.5G) offers 20.1 mA/cm² above the band gap of 1.78 eV, of which a film 500 nm thick on a mirror, with no reflection at its front, absorbs 17.5 by direct transitions. With only the radiative loss of a perfect absorber with that gap, a film's efficiency would be 23.8%. That is as uncertain as the absorption near the edge.", "Without the coupling, by the same functional and shift, absorption would reach 1 per μm at 1.96 eV, which is 0.03 eV above its band gap of 1.93 eV; at 589 nm the absorption would be 10 per μm and the index 2.82; a film's efficiency would be 21.0%.", "With an empty 5f shell, the real absorption can begin far under HSE06's gap. UO₃'s begins about 1 eV under it (Wei et al., Chem. Sci. 16, 6744, 2025), and uranyl salts absorb from 2.5 eV (Skrodzki et al., Sci. Rep. 8, 11629, 2018), though our HSE06 gives UO₂F₂ a gap of 5.0 eV. The shift exceeds the unshifted direct gap with the coupling, so the strength of the absorption near the edge is uncertain. r²SCAN misplaces the f levels of Np, so the transitions from or to them are unreliable.", "HSE06's own gap with the coupling is 1.48 eV, where this spectrum takes 1.78."]}, "run_times": {"this_property": ["HSE06 single point with band energies (10 atoms, 5×5×5 k-mesh, bands at 5 k-points): 95 s on 16 vCPUs (Intel Xeon).", "r²SCAN+SOC single point with band energies (10 atoms, 5×5×5 k-mesh, with a search for the band edges over many further k-points): 58 s on 16 vCPUs (Intel Xeon).", "r²SCAN+SOC ground state and band symmetries (10 atoms, 4×4×4 k-mesh): 19 s on 16 vCPUs (Intel Xeon).", "r²SCAN+SOC single point with independent-particle optics (10 atoms, 6×6×6 k-mesh, 30×30×30 k-mesh for the optics, 94 empty bands): 71 min on 16 vCPUs (Intel Xeon).", "r²SCAN single point with independent-particle optics (10 atoms, 6×6×6 k-mesh, 30×30×30 k-mesh for the optics, 47 empty bands): 2.6 min on 16 vCPUs (Intel Xeon).", "r²SCAN single point with independent-particle optics (10 atoms, 6×6×6 k-mesh, 47 empty bands, k·p interpolation between the k-points): 2.0 min on 4 vCPUs (Intel Xeon).", "Together these used 21 vCPU-hours."]}}